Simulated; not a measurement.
{"material": "Ag(111) on BeO(10−10) (wurtzite structure)", "family": "metal films on oxides and halides", "design": {"metal": "Ag(111)", "substrate": "BeO(10-10)"}, "interface": "Ag(111) on BeO(10−10) (wurtzite structure)", "metal_structure": "fcc", "model": "A clean film on a clean face, at 0 K. It is strained to a common cell with at least six of its atoms to a layer, and never to a smaller one or a multiple of that, even where the two lattices match, so it usually meets the face at many different sites. The work of adhesion is the work to part them, or twice the metal's surface energy if that is less. The contact angle follows from it by the Young–Dupré equation.", "method": "r²SCAN+rVV10 with PAW at 450 eV, in the DFT code. The learned potential PET-MAD searched for the face's reconstruction and the film's placing, and DFT relaxed the lowest that it found, with the ceramic's lower half held and the film's outer layers rigid. There is no dipole correction. Each material's crystal and surface energy, and an insulator's band edges, were calculated once beforehand, and aren't among this design's timed runs.", "check_against_measurements": {"summary": "The work of adhesion was compared with published wetting, mostly read at second hand (Harding 1970, Ogino 1973, Li 1992, Gladkikh 2015, and others). Nearly all is of liquid drops, whose works were divided by 0.78, the median ratio of the liquids' measured tensions to the calculated surface energies. On 46 pairs, changes were 0.73 J/m² off, against 0.84 for predicting none, but changes of substrate alone were no better than predicting none, and Fe, Co and Ni on silica came out about 1 J/m² too low. So the least change is supported only for a change of metal. A single contact angle, fitted to all pairs, does better, at 0.60. Pairs that reacted in the laboratory were left out, though some are allowed here, such as Ti on MgO. The angle was not scored, and the height and the barrier are unchecked. Three pairs that were found later, on Y₂O₃ and BaTiO₃, were missed by 0.4 to 0.6 J/m², and leave those figures nearly as they are. Only 16 of the listed crystals were compared, so the rest are unchecked, as are films of Sb, Bi and compounds.", "properties": {"work of adhesion": {"bar": "missed, with an error in a change of 0.73 J/m² where at most 0.45 was allowed, and 73% of signs right where 80% were needed", "least_change_taken_as_resolved": "0.8 J/m²"}}, "failed": {"a work of adhesion's change between two substrates": "an error in a change of 0.68 J/m², against a bar of 0.45 and 0.60 for predicting no change"}}, "known_limit": "The work to part is the strained film's, while the metal's surface energy is the unstrained one. The contact angle, the cap on the work of adhesion and any interface energy therefore mix the two, and may be biased where the strain changes the film's area by over 5%, as it does in this cell. The size of that bias wasn't calculated.", "work_of_adhesion_J_per_m2": 0.57, "work_to_part_J_per_m2": 0.57, "work_to_part_before_sides_relax_J_per_m2": 0.61, "work_to_part_by_PET_MAD_J_per_m2": 0.34, "given_back_as_sides_relax_J_per_m2": {"film": 0.01, "ceramic": 0.04}, "contact_angle_degrees": 123, "metal_surface_energy_J_per_m2": 1.24, "ceramic_surface_energy_mean_of_both_faces_J_per_m2": 1.71, "first_layer_above_highest_ceramic_atom_angstrom": 2.64, "first_layer_to_nearest_ceramic_atom": {"Ag–Be": {"least_angstrom": 2.93, "mean_angstrom": 3.12, "film_atoms": 12, "film_atoms_near_the_least": 10, "near_means_within_angstrom": 0.35}, "Ag–O": {"least_angstrom": 2.63, "mean_angstrom": 3.01, "film_atoms": 12, "film_atoms_near_the_least": 7, "near_means_within_angstrom": 0.35}}, "in_the_top_angstrom_of_a_cell_of_the_bare_face": "2 O and 2 Be", "area_angstrom2": 93.8, "film_principal_strains": [0.0573, 0.0276], "angle_as_laid_between_film_shortest_in_plane_bond_and_face_shortest_repeat_degrees": 14.0, "k_mesh": [3, 3, 1], "electron_barrier_with_HSE06_edges_eV": 4.98, "ceramic_HSE06_gap_on_its_mesh_eV": 9.63, "barrier_range_over_the_middle_atoms_eV": 0.55, "barrier_definition": "The bulk's HSE06 conduction edge, lined up on the electrostatic potential at the slab's middle atoms, less the slab's r²SCAN+rVV10 Fermi level. The range is the span of those atoms' line-ups. That span is between single sites of a thin, relaxed slab, and isn't the mean's error. In 173 test designs the innermost atoms alone moved the mean by at most about 0.25 eV.", "bulk_HSE06_and_r2SCAN_edges_seconds_on_16_CPUs": 11, "structure_relaxed_by_PET_MAD": {"cell_angstrom": [[2.687, 8.725, 0.0], [-10.747, 0.0, 0.0], [0.0, 0.0, 28.257]], "elements": ["Be", "Be", "Be", "Be", "Be", "Be", "Be", "Be", "O", "O", "O", "O", "O", "O", "O", "O", "Be", "Be", "Be", "Be", "Be", "Be", "Be", "Be", "O", "O", "O", "O", "O", "O", "O", "O", "Be", "Be", "Be", "Be", "Be", "Be", "Be", "Be", "O", "O", "O", "O", "O", "O", "O", "O", "Be", "Be", "Be", "Be", "Be", "Be", "Be", "Be", "O", "O", "O", "O", "O", "O", "O", "O", "Be", "Be", "Be", "Be", "Be", "Be", "Be", "Be", "O", "O", "O", "O", "O", "O", "O", "O", "Be", "Be", "Be", "Be", "Be", "Be", "Be", "Be", "O", "O", "O", "O", "O", "O", "O", "O", "Be", "Be", "Be", "Be", "Be", "Be", "Be", "Be", "O", "O", "O", "O", "O", "O", "O", "O", "Be", "Be", "Be", "Be", "Be", "Be", "Be", "Be", "O", "O", "O", "O", "O", "O", "O", "O", "Ag", "Ag", "Ag", "Ag", "Ag", "Ag", "Ag", "Ag", "Ag", "Ag", "Ag", "Ag", "Ag", "Ag", "Ag", "Ag", "Ag", "Ag", "Ag", "Ag", "Ag", "Ag", "Ag", "Ag", "Ag", "Ag", "Ag", "Ag", "Ag", "Ag", "Ag", "Ag", "Ag", "Ag", "Ag", "Ag", "Ag", "Ag", "Ag", "Ag", "Ag", "Ag", "Ag", "Ag", "Ag", "Ag", "Ag", "Ag"], "positions_angstrom": [[-2.687, 7.883, 5.75], [-5.374, 3.52, 5.75], [-0.0, 7.883, 5.75], [-2.687, 3.52, 5.75], [-8.06, 7.883, 5.75], [-0.0, 3.52, 5.75], [-5.374, 7.883, 5.75], [-8.06, 3.52, 5.75], [-5.374, 2.053, 5.5], [-5.374, 6.415, 5.5], [-2.688, 2.053, 5.5], [-2.688, 6.415, 5.5], [-0.001, 2.053, 5.5], [-0.001, 6.415, 5.5], [-8.061, 2.053, 5.5], [-8.061, 6.415, 5.5], [-6.717, 1.495, 6.079], [-6.717, 5.857, 6.079], [-4.031, 1.495, 6.079], [-4.031, 5.857, 6.079], [-1.344, 1.495, 6.079], [-1.344, 5.857, 6.079], [-9.404, 1.495, 6.079], [1.343, 5.857, 6.079], [-6.718, 4.211, 6.15], [-6.718, 8.573, 6.15], [-4.031, 4.211, 6.15], [-4.031, 8.573, 6.15], [-1.344, 4.211, 6.15], [-1.344, 8.573, 6.15], [-9.404, 4.211, 6.15], [1.342, 8.573, 6.15], [-6.717, 0.046, 7.84], [-6.717, 4.408, 7.84], [-4.03, 0.046, 7.84], [-4.03, 4.408, 7.84], [-1.344, 0.046, 7.84], [-1.344, 4.408, 7.84], [-9.404, 0.046, 7.84], [1.343, 4.408, 7.84], [-6.717, 1.653, 7.819], [-6.717, 6.016, 7.819], [-4.03, 1.653, 7.819], [-4.03, 6.016, 7.819], [-1.344, 1.653, 7.819], [-1.344, 6.016, 7.819], [-9.404, 1.653, 7.819], [1.343, 6.016, 7.819], [-5.373, 2.186, 8.544], [-5.373, 6.549, 8.544], [-2.687, 2.186, 8.544], [-2.687, 6.549, 8.544], [-0.0, 2.186, 8.544], [-0.0, 6.549, 8.544], [-8.06, 2.186, 8.544], [-8.06, 6.549, 8.544], [-5.373, 3.834, 8.544], [-5.373, 8.196, 8.544], [-2.687, 3.834, 8.544], [-2.687, 8.196, 8.544], [-0.0, 3.834, 8.544], [-0.0, 8.196, 8.544], [-8.06, 3.834, 8.544], [-8.06, 8.196, 8.544], [-5.374, 0.007, 10.12], [-5.372, 4.371, 10.125], [-2.686, 0.006, 10.121], [-2.686, 4.369, 10.124], [-0.001, 0.005, 10.125], [0.001, 4.368, 10.123], [-8.062, 0.007, 10.124], [-8.058, 4.369, 10.125], [-5.372, 1.648, 10.15], [-5.374, 6.01, 10.15], [-2.685, 1.646, 10.149], [-2.688, 6.008, 10.147], [0.001, 1.646, 10.149], [0.002, 6.006, 10.146], [-8.059, 1.648, 10.149], [-8.058, 6.008, 10.149], [-6.715, 2.225, 10.82], [-6.717, 6.586, 10.822], [-4.027, 2.226, 10.82], [-4.031, 6.588, 10.818], [-1.342, 2.223, 10.82], [-1.342, 6.582, 10.814], [-9.403, 2.222, 10.82], [1.344, 6.581, 10.819], [-6.714, 3.835, 10.869], [-6.718, 8.194, 10.868], [-4.029, 3.834, 10.866], [-4.032, 8.196, 10.859], [-1.342, 3.832, 10.863], [-1.343, 8.192, 10.852], [-9.4, 3.833, 10.866], [1.343, 8.19, 10.862], [-4.031, 8.042, 12.558], [-6.707, 3.672, 12.572], [-1.344, 8.034, 12.542], [-4.021, 3.676, 12.571], [1.338, 8.028, 12.563], [-1.343, 3.672, 12.568], [-6.72, 8.037, 12.576], [-9.403, 3.669, 12.566], [-6.71, 2.034, 12.533], [-6.72, 6.393, 12.548], [-4.024, 2.036, 12.536], [-4.033, 6.399, 12.534], [-1.344, 2.031, 12.535], [-1.341, 6.39, 12.522], [-9.401, 2.03, 12.532], [1.343, 6.384, 12.539], [-5.364, 1.348, 12.93], [-5.372, 5.725, 12.963], [-2.684, 1.344, 12.94], [-2.688, 5.722, 12.938], [0.001, 1.352, 12.948], [-0.005, 5.706, 12.946], [-8.053, 1.356, 12.944], [-8.062, 5.71, 12.964], [-5.364, 4.237, 13.202], [-5.375, 8.6, 13.19], [-2.68, 4.242, 13.189], [-2.683, 8.594, 13.167], [0.002, 4.221, 13.194], [-0.007, 8.586, 13.176], [-8.055, 4.219, 13.204], [-8.071, 8.594, 13.192], [-1.142, 8.119, 15.78], [-0.288, 10.994, 15.888], [-3.191, 10.27, 15.896], [-6.056, 9.548, 15.832], [1.8, 8.855, 15.776], [0.617, 13.906, 15.828], [-2.317, 13.178, 15.773], [-5.224, 12.468, 15.752], [2.635, 11.745, 15.802], [-4.082, 7.313, 15.849], [-4.306, 15.344, 15.894], [3.533, 14.662, 15.896], [0.536, 7.657, 18.093], [1.437, 10.53, 18.089], [-1.5, 9.783, 18.124], [-4.418, 9.043, 18.126], [-7.32, 8.35, 18.112], [2.296, 13.418, 18.117], [-0.623, 12.717, 18.107], [-3.524, 11.998, 18.088], [-6.406, 11.26, 18.069], [0.331, 15.625, 18.08], [-2.605, 14.864, 18.11], [-5.531, 14.131, 18.12], [2.197, 7.13, 20.404], [3.093, 10.039, 20.404], [0.182, 9.312, 20.404], [-2.728, 8.584, 20.404], [-5.639, 7.857, 20.404], [3.988, 12.947, 20.404], [1.078, 12.22, 20.404], [-1.833, 11.493, 20.404], [-4.743, 10.766, 20.404], [1.973, 15.128, 20.404], [-0.937, 14.401, 20.404], [-3.848, 13.674, 20.404], [-1.086, 8.1, 22.757], [-0.191, 11.008, 22.757], [-3.102, 10.281, 22.757], [-6.012, 9.554, 22.757], [1.824, 8.827, 22.757], [0.705, 13.916, 22.757], [-2.206, 13.189, 22.757], [-5.116, 12.462, 22.757], [2.72, 11.735, 22.757], [-3.997, 7.373, 22.757], [-4.221, 15.37, 22.757], [3.615, 14.643, 22.757]]}, "structure_relaxed_by_DFT": {"cell_angstrom": [[2.687, 8.725, 0.0], [-10.747, 0.0, 0.0], [0.0, 0.0, 28.257]], "elements": ["Be", "Be", "Be", "Be", "Be", "Be", "Be", "Be", "O", "O", "O", "O", "O", "O", "O", "O", "Be", "Be", "Be", "Be", "Be", "Be", "Be", "Be", "O", "O", "O", "O", "O", "O", "O", "O", "Be", "Be", "Be", "Be", "Be", "Be", "Be", "Be", "O", "O", "O", "O", "O", "O", "O", "O", "Be", "Be", "Be", "Be", "Be", "Be", "Be", "Be", "O", "O", "O", "O", "O", "O", "O", "O", "Be", "Be", "Be", "Be", "Be", "Be", "Be", "Be", "O", "O", "O", "O", "O", "O", "O", "O", "Be", "Be", "Be", "Be", "Be", "Be", "Be", "Be", "O", "O", "O", "O", "O", "O", "O", "O", "Be", "Be", "Be", "Be", "Be", "Be", "Be", "Be", "O", "O", "O", "O", "O", "O", "O", "O", "Be", "Be", "Be", "Be", "Be", "Be", "Be", "Be", "O", "O", "O", "O", "O", "O", "O", "O", "Ag", "Ag", "Ag", "Ag", "Ag", "Ag", "Ag", "Ag", "Ag", "Ag", "Ag", "Ag", "Ag", "Ag", "Ag", "Ag", "Ag", "Ag", "Ag", "Ag", "Ag", "Ag", "Ag", "Ag", "Ag", "Ag", "Ag", "Ag", "Ag", "Ag", "Ag", "Ag", "Ag", "Ag", "Ag", "Ag", "Ag", "Ag", "Ag", "Ag", "Ag", "Ag", "Ag", "Ag", "Ag", "Ag", "Ag", "Ag"], "positions_angstrom": [[-2.687, 7.883, 5.75], [-5.374, 3.52, 5.75], [-0.0, 7.883, 5.75], [-2.687, 3.52, 5.75], [-8.06, 7.883, 5.75], [-0.0, 3.52, 5.75], [-5.374, 7.883, 5.75], [-8.06, 3.52, 5.75], [-5.374, 2.053, 5.5], [-5.374, 6.415, 5.5], [-2.688, 2.053, 5.5], [-2.688, 6.415, 5.5], [-0.001, 2.053, 5.5], [-0.001, 6.415, 5.5], [-8.061, 2.053, 5.5], [-8.061, 6.415, 5.5], [-6.717, 1.495, 6.079], [-6.717, 5.857, 6.079], [-4.031, 1.495, 6.079], [-4.031, 5.857, 6.079], [-1.344, 1.495, 6.079], [-1.344, 5.857, 6.079], [-9.404, 1.495, 6.079], [1.343, 5.857, 6.079], [-6.718, 4.211, 6.15], [-6.718, 8.573, 6.15], [-4.031, 4.211, 6.15], [-4.031, 8.573, 6.15], [-1.344, 4.211, 6.15], [-1.344, 8.573, 6.15], [-9.404, 4.211, 6.15], [1.342, 8.573, 6.15], [-6.717, 0.046, 7.84], [-6.717, 4.408, 7.84], [-4.03, 0.046, 7.84], [-4.03, 4.408, 7.84], [-1.344, 0.046, 7.84], [-1.344, 4.408, 7.84], [-9.404, 0.046, 7.84], [1.343, 4.408, 7.84], [-6.717, 1.653, 7.819], [-6.717, 6.016, 7.819], [-4.03, 1.653, 7.819], [-4.03, 6.016, 7.819], [-1.344, 1.653, 7.819], [-1.344, 6.016, 7.819], [-9.404, 1.653, 7.819], [1.343, 6.016, 7.819], [-5.373, 2.186, 8.544], [-5.373, 6.549, 8.544], [-2.687, 2.186, 8.544], [-2.687, 6.549, 8.544], [-0.0, 2.186, 8.544], [-0.0, 6.549, 8.544], [-8.06, 2.186, 8.544], [-8.06, 6.549, 8.544], [-5.373, 3.834, 8.544], [-5.373, 8.196, 8.544], [-2.687, 3.834, 8.544], [-2.687, 8.196, 8.544], [-0.0, 3.834, 8.544], [-0.0, 8.196, 8.544], [-8.06, 3.834, 8.544], [-8.06, 8.196, 8.544], [-5.375, 0.007, 10.135], [-5.373, 4.37, 10.138], [-2.687, 0.006, 10.136], [-2.687, 4.369, 10.138], [-0.001, 0.005, 10.139], [0.0, 4.368, 10.138], [-8.063, 0.007, 10.138], [-8.06, 4.369, 10.139], [-5.373, 1.65, 10.14], [-5.376, 6.012, 10.141], [-2.687, 1.649, 10.139], [-2.689, 6.011, 10.138], [-0.001, 1.648, 10.14], [0.0, 6.01, 10.137], [-8.06, 1.65, 10.14], [-8.06, 6.011, 10.141], [-6.716, 2.217, 10.836], [-6.719, 6.579, 10.839], [-4.029, 2.218, 10.836], [-4.032, 6.58, 10.834], [-1.344, 2.216, 10.836], [-1.344, 6.576, 10.831], [-9.404, 2.216, 10.836], [1.342, 6.574, 10.836], [-6.716, 3.833, 10.854], [-6.719, 8.192, 10.852], [-4.03, 3.832, 10.85], [-4.033, 8.194, 10.845], [-1.343, 3.83, 10.848], [-1.345, 8.191, 10.841], [-9.402, 3.831, 10.852], [1.342, 8.188, 10.848], [-4.033, 8.053, 12.569], [-6.71, 3.683, 12.577], [-1.347, 8.045, 12.556], [-4.024, 3.686, 12.577], [1.336, 8.04, 12.57], [-1.344, 3.683, 12.575], [-6.723, 8.049, 12.582], [-9.404, 3.68, 12.576], [-6.713, 2.042, 12.528], [-6.722, 6.401, 12.539], [-4.027, 2.043, 12.529], [-4.034, 6.407, 12.526], [-1.346, 2.039, 12.526], [-1.343, 6.399, 12.517], [-9.405, 2.038, 12.525], [1.341, 6.394, 12.532], [-5.368, 1.372, 12.982], [-5.374, 5.746, 12.998], [-2.688, 1.37, 12.99], [-2.689, 5.744, 12.983], [-0.003, 1.376, 12.993], [-0.006, 5.731, 12.993], [-8.058, 1.379, 12.989], [-8.064, 5.734, 13.008], [-5.367, 4.25, 13.168], [-5.378, 8.613, 13.159], [-2.683, 4.253, 13.159], [-2.686, 8.606, 13.146], [0.0, 4.236, 13.165], [-0.008, 8.601, 13.15], [-8.057, 4.235, 13.173], [-8.072, 8.608, 13.162], [-1.144, 8.089, 15.775], [-0.271, 10.982, 15.852], [-3.171, 10.275, 15.863], [-6.046, 9.562, 15.821], [1.8, 8.843, 15.777], [0.628, 13.918, 15.817], [-2.298, 13.178, 15.769], [-5.216, 12.448, 15.751], [2.634, 11.715, 15.789], [-4.078, 7.318, 15.819], [-4.304, 15.342, 15.855], [3.541, 14.662, 15.861], [0.533, 7.649, 18.065], [1.426, 10.521, 18.063], [-1.504, 9.773, 18.081], [-4.416, 9.04, 18.084], [-7.316, 8.344, 18.076], [2.293, 13.409, 18.074], [-0.62, 12.706, 18.069], [-3.524, 11.997, 18.061], [-6.414, 11.264, 18.051], [0.316, 15.624, 18.059], [-2.612, 14.865, 18.07], [-5.539, 14.128, 18.077], [2.194, 7.136, 20.331], [3.09, 10.044, 20.331], [0.18, 9.317, 20.331], [-2.731, 8.59, 20.331], [-5.642, 7.863, 20.331], [3.986, 12.953, 20.331], [1.075, 12.226, 20.331], [-1.836, 11.499, 20.331], [-4.746, 10.772, 20.331], [1.971, 15.134, 20.331], [-0.94, 14.407, 20.331], [-3.85, 13.68, 20.331], [-1.089, 8.106, 22.684], [-0.194, 11.014, 22.684], [-3.104, 10.287, 22.684], [-6.015, 9.56, 22.684], [1.821, 8.833, 22.684], [0.702, 13.922, 22.684], [-2.209, 13.195, 22.684], [-5.119, 12.468, 22.684], [2.717, 11.741, 22.684], [-4.0, 7.378, 22.684], [-4.224, 15.376, 22.684], [3.612, 14.649, 22.684]]}, "run_times": ["search of a film's placings with PET-MAD (176 atoms): 66 s on 16 vCPUs (AMD EPYC).", "r²SCAN+rVV10 relaxation of a slab, 5 runs (48 to 176 atoms): 59 to 379 s each on 16 vCPUs (AMD EPYC, Intel Xeon).", "r²SCAN+rVV10 levels of a slab (176 atoms): 120 s on 16 vCPUs (Intel Xeon)."]}